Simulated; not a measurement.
{"formula": "Na4OIBr", "space_group": "I4mm", "property": "spin–orbit splittings at the band edges", "method": {"name": "r²SCAN with spin–orbit coupling", "program": "dft", "known_error": "In our tests on 11 semiconductors with no atom heavier than tellurium, r²SCAN's split-off energies were typically 5% under the measured ones (in Carrier and Wei, arXiv:cond-mat/0403409), while its gaps are usually too narrow, and its spin splittings have had only one test against measurement (Sakano et al., arXiv:1205.3005)."}, "notes": ["The bands, and so the gap, were made self-consistent with spin–orbit coupling, with no atom moved.", "The remaining notes are on the crystal's structure and ground state.", "The gap in r²SCAN is typically 20 to 30% too narrow, by our tests."], "values": {"r²SCAN_gap_without_the_coupling_eV": 2.84, "r²SCAN_gap_with_the_coupling_eV": 2.82, "valence_top_at": "Γ", "conduction_bottom_at": "Γ", "valence_spin_splitting_meV": 0, "valence_spin_splitting_coefficient_α_eV_Å": "under 0.05", "conduction_spin_splitting_meV": 0, "conduction_spin_splitting_coefficient_α_eV_Å": "under 0.05"}, "structure": {"cell": {"a": 4.565, "c": 15.455}, "sites": [["Na", "2a", 0, 0, 0], ["Na", "2a", 0, 0, 0.2927], ["Na", "4b", 0, 0.5, 0.1418], ["O", "2a", 0, 0, 0.1451], ["I", "2a", 0, 0, 0.8001], ["Br", "2a", 0, 0, 0.4992]], "relaxed_in": "r²SCAN", "starting_structure": "a calculated one from the Open Quantum Materials Database"}, "ground_state": {"method": "r²SCAN", "program": "dft", "energy_above_hull_meV_per_atom": 7, "magnetic_order": "none"}, "notes_on_the_results": {"notes": ["Without the coupling, the valence edge at Γ has three levels within 230 meV. With it, the second pair of levels there lies 40 meV lower than the first, and the third 257 meV lower. The closest fit to one threefold level has a split-off energy of 66 meV. That doesn't count as a value, since unrelated levels can fit an energy so far under their spread by chance.", "Without the coupling, the conduction edge isn't a threefold level that lies clear of the other bands, so it gets no split-off energy.", "Spins at the valence edge: the band's two branches lie within 1 meV of each other. Near Γ they have no splitting that is linear in k, or one with a coefficient under 0.05 eV Å.", "Spins at the conduction edge: the band's two branches lie within 1 meV of each other. Near Γ they have no splitting that is linear in k, or one with a coefficient under 0.05 eV Å. The fit gives about 0.016, which is too small to be resolved here."]}, "run_times": {"this_property": ["r²SCAN+SOC single point with band energies (7 atoms, 75 k-points, with a search for the band edges over many further k-points): 14 s on 16 vCPUs (Intel Xeon)."]}}